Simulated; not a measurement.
{"formula": "AlAs", "space_group": "F-43m", "property": "elastic stiffness", "method": {"name": "r²SCAN, from the stresses under strains of about 1% with the atoms relaxed, at 0 K", "program": "dft", "known_error": "In our tests of r²SCAN on semiconductors and insulators without moments, the bulk modulus was typically 6% from the measured one (167 crystals), and the shear modulus 4%, mostly too high (57)."}, "notes": ["The constants are the independent ones, in Voigt's notation.", "The first three moduli are a polycrystal's, as Hill's means of Reuss's and Voigt's bounds, and they give the sound speeds and the Debye temperature. The hydrostatic bulk modulus is a single crystal's, in the limit of zero pressure. The minimum conductivity is Cahill's estimate of what vibrations alone would carry in the same solid fully disordered, at high temperature, and isn't the crystal's.", "An elastically stable crystal can still have unstable vibrations.", "The remaining notes are on the crystal's structure and ground state.", "The gap in r²SCAN is typically 20 to 30% too narrow, by our tests."], "values": {"bulk_modulus_GPa": 75.9, "shear_modulus_GPa": 45.0, "young_modulus_GPa": 113, "poisson_ratio": 0.25, "elastically_stable": true, "elastic_constants_GPa": {"C11": 117, "C12": 55.4, "C44": 58.3}, "density_g_per_cm3": 3.7, "hydrostatic_bulk_modulus_GPa": 75.9, "bulk_modulus_bounds_GPa": [75.9, 75.9], "shear_modulus_bounds_GPa": [42.8, 47.3], "universal_anisotropy_index": 0.52, "bulk_over_shear_modulus": 1.68, "young_moduli_along_x_y_z_GPa": [81.2, 81.2, 81.2], "linear_compressibilities_along_x_y_z_per_TPa": [4.39, 4.39, 4.39], "longitudinal_sound_speed_km_per_s": 6.06, "transverse_sound_speed_km_per_s": 3.49, "mean_sound_speed_km_per_s": 3.88, "debye_temperature_K": 406, "minimum_lattice_thermal_conductivity_W_per_m_K": 0.9}, "measured": ["The measured bulk modulus is 74 ± 4 GPa, by x-ray diffraction under pressure (Greene et al., Physical Review Letters, 1994).", "The measured hardness is 5 GPa, a Knoop hardness (quoted by Zhou et al., arXiv:0912.4942, 2009).", "The measured elastic constants are C₁₁ = 119.9 GPa, C₁₂ = 57.5 GPa and C₄₄ = 56.6 GPa, by Brillouin scattering, on an epitaxial film (Krieger et al., Applied Physics Letters, 1995).", "Crystals usually soften as they warm, so a modulus that is measured at room temperature tends to lie below the true one at 0 K.", "A hardness depends on the load, and on the sample's defects and grain size.", "Measured: C11 119.3 GPa (zinc blende, 300 K).", "Measured: C11 119.9 GPa (zincblende).", "Measured: C12 57.2 GPa (zinc blende, 300 K).", "Measured: C12 57.5 GPa (zincblende).", "Measured: C12 57 GPa (zincblende, 298 K).", "Measured: C44 57.2 GPa (zinc blende, 300 K).", "Measured: C44 59.9 GPa (zinc blende, 77 K).", "Measured: C44 59.4 GPa (cubic, 298 K).", "Measured: Debye temperature 400 K (sphalerite).", "Measured: Debye temperature 417 K (cubic, 300 K).", "Measured: Debye temperature 416 K (single crystal).", "Measured: Poisson's ratio 0.26 (zincblende).", "Measured: Poisson's ratio 0.3 (zincblende).", "Measured: Young's modulus 116 GPa.", "Measured: bulk modulus 77.2 GPa.", "Measured: bulk modulus 74 GPa (zincblende).", "Measured: density 3.76 g/cm³ (zincblende, calculated from lattice parameter).", "Measured: density 3.76 g/cm³ (cubic, 300 K).", "Measured: longitudinal speed of sound 5.7 km/s (approximate, derived from GaAs/AlAs superlattice line frequencies with elastic model, along growth axis, Raman folded acoustic phonons).", "Measured: shear modulus 44 GPa.", "Measured: shear modulus 42.4 GPa."], "structure": {"cell": {"a": 5.678}, "sites": [["Al", "4a", 0, 0, 0], ["As", "4c", 0.25, 0.25, 0.25]], "relaxed_in": "r²SCAN", "starting_structure": "a measured one from the Crystallography Open Database"}, "ground_state": {"method": "r²SCAN", "program": "dft", "energy_above_hull_meV_per_atom": 0, "magnetic_order": "none"}, "run_times": {"this_property": ["r²SCAN relaxation in a fixed cell for the elastic constants, 2 runs (2 atoms, 7×7×7 k-mesh, 3 steps): 5 to 10 s each on 4 vCPUs (Intel Xeon)."]}}